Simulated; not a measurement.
{"formula": "ZrTaPt4", "space_group": "C2/m", "property": "optical response and colour of a metal", "method": {"name": "r²SCAN", "program": "dft", "known_error": "In our tests on 21 metals, its reflectance near 633 nm missed the measured one by 4 percentage points in the median, but by 19 to 28 in copper, TiN and AuAl₂, and in an earlier test by 38 in VN."}, "notes": ["The spectrum is that of independent particles, without local fields or spin–orbit coupling. The free electrons' damping isn't calculated, but taken as 0.1 eV. The transitions between bands are smeared by 0.1 eV, and their lifetimes, which would smooth peaks and dips, are left out.", "A reflectance is a flat surface's at normal incidence, and the colour is that of its mirror reflection in daylight. They and ε are means over polarisations. The film is free-standing and has that mean ε, and the sunlight is AM1.5G. The sphere is far smaller than the wavelength, and a value for a range is a mean over photon energy.", "The lowest plasmon is taken as the first energy at which ε₁ rises through zero with an ε₂ under 2, or under 5 if that zero is sharp. The strongest peak of energy loss can lie far higher. Over 8 eV ε₁ often grazes zero, so the plasmon can be many eV wide, and another zero could have counted. Its energy hasn't been tested against measurement."], "values": {"unscreened_plasma_energy_of_free_electrons_eV": 4.6, "least_unscreened_plasma_energy_over_polarisations_eV": 4.01, "polarisation_of_plasmon_and_onset": "in the direction in which the crystal conducts best", "lowest_plasmon_eV": 12.05, "interband_onset_eV": null, "reflectance_percent": {"450 nm": 49, "550 nm": 45, "633 nm": 43, "650 nm": 43}, "permittivity_at_633_nm": {"ε1": 15, "ε2": 13}, "interband_ε2": {"0.5 eV": 14, "0.75 eV": 13, "1 eV": 15, "1.25 eV": 14, "1.5 eV": 11, "2 eV": 13, "3 eV": 23, "5 eV": 13}, "colour_CIELAB": {"L*": 73, "a*": 0, "b*": -4, "C*": 4}, "sunlight_absorbed_by_an_opaque_piece_percent": 52, "daylight_through_a_10_nm_film_percent": 26, "width_of_hyperbolic_range_eV": 0.0, "absorption_of_a_small_sphere_in_water_um2_per_um3": {"400 to 700 nm": 6.6, "700 to 1350 nm": 5.8}, "mean_interband_ε2_from_800_to_2500_nm": 13}, "structure": {"cell": {"a": 9.223, "b": 3.432, "c": 6.866, "beta": 111.84}, "sites": [["Zr", "2a", 0, 0, 0], ["Ta", "2c", 0, 0, 0.5], ["Pt", "4i", 0.3375, 0, 0.1814], ["Pt", "4i", 0.3415, 0, 0.6601]], "relaxed_in": "r²SCAN", "starting_structure": "a calculated one from the Alexandria database"}, "ground_state": {"method": "r²SCAN", "program": "dft", "energy_above_hull_meV_per_atom": 22, "magnetic_order": "none"}, "notes_on_the_results": {"notes": ["The free electrons' plasma energy is 4.60 eV (4.9 along b, 4.8 at 7° from c and 4.0 nearly perpendicular to the bc plane). The plasmon is given for light polarised in the direction in which the crystal conducts best. That polarisation's ε₁ first rises through zero at 0.93 eV, but with an ε₂ of 20 that is too damped to count as a plasmon. The lowest zero that is sharp, or has little loss, is the plasmon at 12.05 eV.", "Up to 8 eV, the mean ε₂ of the transitions between bands has a local peak of 31 at 3.7 eV. For light polarised in the direction in which the crystal conducts best, the ε₂ of the transitions between bands is already over 1 at 0.3 eV, the lowest energy that is looked at, so no onset is given. A clear window, in which it stays under 1 just above the plasmon, is looked for only where the plasmon lies under 5 eV.", "Between 0.5 and 5 eV, a small sphere of it in water absorbs with its most prominent peak at 1.44 eV, where its cross-section for each volume is 6.5 μm² per μm³ and ε is 3.3 + 14i for the polarisation that absorbs most. By 5 eV that cross-section has risen further, to 42. The sphere's plasmon needs ε₁ near −3.5 and a small ε₂.", "From 3.78 eV to 3.90 eV, ε₁ is negative for one polarisation and positive for another. But to count as hyperbolic it has to be larger in size than ε₂ in both, and no such range is 0.05 eV wide. Within that stretch it comes nearest at 3.84 eV, where ε is −1.2 + 30i at 4° from a and 0.96 + 28i nearly perpendicular to the ab plane."]}, "run_times": {"this_property": ["r²SCAN single point with independent-particle optics (6 atoms, 750 k-points, 111 bands, k·p interpolation between the k-points): 2.1 min on 4 vCPUs (AMD EPYC)."]}}